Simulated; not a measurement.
{"subject": "A step of wet etching: the Si–O bond of Si(OSiH₃)₂(NH₂)–OSiH₃, attacked in water by F⁻, with 3 further water molecules", "context": "The cluster is a free molecule that stands for one site of silicon oxynitride, with no lattice to hold it. The etchant is met in ammonium fluoride and buffered HF. Clusters and etchants are crossed systematically, so this needn't be a workable etch, and one step's rate isn't a film's etch rate.", "cluster_smiles": "N[Si:1](O[SiH3])(O[SiH3])[O:2][SiH3]", "etchant_smiles": "[F-:3]", "numbered_atoms": "1 is the centre, 2 leaves it, and 3 or an atom like it attacks. Protons on N, O, S and halogens are free to move, so the names are of the starting forms.", "total_charge": -1, "method": {"search": "A learned potential (OrbMol-v2), with a correction for the solvent that we fitted to DFT, searched at random for the complexes, intermediates and saddles, with protons passing directly or by way of the other molecules. It kept only paths on which the named etchant breaks the named bond, though a water may bind the centre too, and which leave the cluster's other bonds whole. So an attack by another of the molecules, on another bond or on a capping group may be faster. Most of that search ran on a quicker network that we taught to copy the potential, which then refined the lowest. All structures are closed shells, so no path by way of radicals, or of the solid's own electrons and holes, was searched.", "structures_and_vibrations": "B3LYP-D4 in PySCF, in a C-PCM continuum of water with SMD's radii (but at least 2 Å for metals), then converged the lowest candidates, followed each saddle downhill to both its ends by relaxations in short steps, and gave the vibrations, by differences of its forces. Its basis is def2-SVP on H to F, and def2-TZVP on heavier atoms without the main groups' f functions, with diffuse functions on N, chalcogens and halogens. Every structure, vibration and energy here is from DFT or beyond. ", "energies": "Final energies are single points by PySCF, in the def2-TZVPD basis with density fitting, in SMD's continuum of water at 25 °C, with SMD18's radii for Br and I and at least 2 Å for each metal. Elements past Kr have def2's scalar-relativistic core potentials, and there is no other relativity, no spin–orbit coupling and no counterpoise correction. The second continuum is C-PCM, with 1.2 times the van der Waals radii (1.32 Å for H, and at least 2.4 Å for metals) and no surface tensions. The values in a vacuum are on the same structures. There most ions with two or more negative charges don't bind their last electrons, which only the basis holds in. CCSD(T) is a composite estimate of its basis limit in a vacuum, with ωB97M-V's solvation energy added: Hartree–Fock in quadruple zeta, MP2's correlation extrapolated from triple and quadruple zeta (both by PySCF), and Psi4's DLPNO-CCSD(T) less its local MP2 in triple zeta, with its normal cut-offs, but for a tight one on pairs and looser ones on triples. The bases are jun-cc-pV(n+d)Z for H, B to F and Al to Cl, cc-pwCVnZ for the d block, and aug-cc-pwCVnZ less its highest diffuse shell for the heavier p block, with core potentials from Cu on. The d block's outer cores and the heavier p block's d shells are correlated, and other cores are frozen. On 14 small reactions of ours, the local approximation was 0.014 eV (0.6% of their mean size) from canonical CCSD(T) on average, and at most 0.04 eV (3%), and bound every complex a little too weakly.", "charges_and_bond_orders": "Charges, Wiberg's bond orders (both in intrinsic atomic orbitals) and frontier levels are ωB97M-V's in SMD. Atoms are numbered by their lines in that point's own structure, and angles are in degrees.", "free_energies": "A free energy adds to each method's energy the zero-point and thermal terms of a rigid rotor and harmonic oscillator, with Grimme's free-rotor entropy for soft modes, at 1 mol/L. Each state is the lowest arrangement that was found for it, with no symmetry number or entropy of conformers, so values are for one bond. Changes of conformer and of hydrogen bonds, the moves of protons away from an intermediate's centre or within the reactants' and products' complexes, and a metal's uptake of water are all taken to be fast.", "barriers_and_rates": "The barrier is the largest rise in free energy along the path, from the separate reactants, their complex, or any intermediate that is reached before that rise's top. B3LYP-D4, with estimated thermal terms, judges which minima off the path are so reached. But where such a minimum seemed deep enough to raise the barrier, and its way in lay within about 30 kJ/mol of that top, ωB97M-V at 25 °C settles it for all methods. Every method's barrier is along the path that is lowest by ωB97M-V, which needn't be its own lowest. Rates are Eyring's, with no tunnelling or recrossing. The continuum is that of pure water at 25 °C at every temperature, which is a rough stand-in for a hot or concentrated bath, and its own entropy is counted in the energy. Bringing molecules together costs a gas's entropy here, so a barrier from the separate reactants probably grows too fast with temperature, by roughly 15 kJ/mol in 100 K, and these rates give no reliable activation energy."}, "known_errors": "These calculations missed their check against measurements, in every method. On 31 measured rates of molecules in water, ωB97M-V's barriers are 13 kJ/mol (17%) off on average, which is over a hundredfold in rate. It orders 49 of 53 clearly different pairs of molecules' rates rightly, but its differences are about as far off as the measured ones are large. Against 19 etch rates of Si, Ge and their compounds, each taken as one site's barrier, it's 27 kJ/mol (30%) off, and orders only 16 of 21 clear pairs rightly, so it doesn't predict selectivities. Its 22 activation energies are 30 kJ/mol (51%) too low on average. No molecule tested an oxidation, fluoride's attack on Si, or any bond of Si or Ge but Si–O, and nothing tested HfO₂, ZrO₂, a low-k film or any III–V compound but AlN. For Si–O bonds, ωB97M-V's barriers are 13 kJ/mol (19%) too high on average for four methylsiloxanes with H₃O⁺ and OH⁻, but 30 (30%) too low against six etch rates of silica. In our own tests, three new searches in place of the one, with an earlier and less thorough way of following them up, moved 102 barriers by 4 kJ/mol (6%) on average, 13 of them by over 10, and by at most 26. Converging and vibrating the structures again in a triple-zeta basis on every atom moved 21 smaller cases' barriers by 1.2 kJ/mol (1.4%) on average, and by at most 4. The forces leave out the grid's response. Adding it, on a finer grid, moved 34 structures' free energies by 0.3 kJ/mol on average (0.4% of a typical barrier), and by at most 3.", "separate_reactants": {"about": "The zero of every level is the cluster alone at 1 mol/L, and the etchant together with its waters at 1 mol/L, each in the continuum.", "cluster": {"centre": "Si2", "centre's_charge": 1.9, "centre's_neighbours": [{"atoms": "Si2–O7", "group": "O(Si), which leaves", "length_ang": 1.636, "bond_order": 0.7, "charge": -1.02, "hydrogen_bonds_accepted": 0}, {"atoms": "Si2–N1", "group": "NH₂", "length_ang": 1.692, "bond_order": 0.84, "charge": -1.06, "hydrogen_bonds_accepted": 0, "angle_from_the_leaving_atom": 115}, {"atoms": "Si2–O3", "group": "O(Si)", "length_ang": 1.628, "bond_order": 0.72, "charge": -1.01, "hydrogen_bonds_accepted": 0, "angle_from_the_leaving_atom": 108}, {"atoms": "Si2–O5", "group": "O(Si)", "length_ang": 1.629, "bond_order": 0.72, "charge": -1.01, "hydrogen_bonds_accepted": 0, "angle_from_the_leaving_atom": 108}], "highest_filled_eV": -10.132, "lowest_empty_eV": 0.751}, "etchant_with_its_waters": {"molecules": "F⁻ + 3 H₂O", "highest_filled_eV": -11.043, "imaginary_modes_counted_as_real_per_cm": ["44i"]}}, "mechanism": "associative: the centre takes a new group, and the bond breaks afterwards", "lowest_path_found": [{"point": "saddle 1", "what": "Between the two ends of its descents, Si2–F9 forms.", "unstable_mode_per_cm": "112i", "that_mode_mostly_changes": ["Si2–F9"], "free_energy_at_25_C_kJ_per_mol": {"ωB97M-V": 33.8, "PBE0-D3(BJ)": 44.8, "r²SCAN-D4": 31.2, "LC-ωPBE-D3(BJ)": 45.5, "ωB97M-V in C-PCM": 37.7}, "energy_without_thermal_terms_by_ωB97M-V_kJ_per_mol": -46.1, "centre": "Si2", "centre's_charge": 1.86, "centre's_neighbours": [{"atoms": "Si2–O7", "group": "O(Si), which leaves", "length_ang": 1.648, "bond_order": 0.69, "charge": -1.01, "hydrogen_bonds_accepted": 0}, {"atoms": "Si2–N1", "group": "NH₂", "length_ang": 1.723, "bond_order": 0.78, "charge": -1.0, "hydrogen_bonds_accepted": 1, "angle_from_the_leaving_atom": 121}, {"atoms": "Si2–O3", "group": "O(Si)", "length_ang": 1.645, "bond_order": 0.71, "charge": -1.01, "hydrogen_bonds_accepted": 0, "angle_from_the_leaving_atom": 114}, {"atoms": "Si2–O5", "group": "O(Si)", "length_ang": 1.68, "bond_order": 0.64, "charge": -1.03, "hydrogen_bonds_accepted": 0, "angle_from_the_leaving_atom": 99}, {"atoms": "Si2–F9", "group": "F", "length_ang": 2.22, "bond_order": 0.19, "charge": -0.65, "hydrogen_bonds_accepted": 2, "angle_from_the_leaving_atom": 82}]}, {"point": "intermediate 1", "what": "an adduct", "molecules": "Si₄H₁₁NO₃F⁻ + 3 H₂O", "free_energy_at_25_C_kJ_per_mol": {"ωB97M-V": 25.3, "PBE0-D3(BJ)": 33.3, "r²SCAN-D4": 20.3, "LC-ωPBE-D3(BJ)": 36.5, "ωB97M-V in C-PCM": 21.7}, "energy_without_thermal_terms_by_ωB97M-V_kJ_per_mol": -66.2, "centre": "Si2", "centre's_charge": 1.84, "centre's_neighbours": [{"atoms": "Si2–O7", "group": "O(Si), which leaves", "length_ang": 1.753, "bond_order": 0.54, "charge": -1.02, "hydrogen_bonds_accepted": 1}, {"atoms": "Si2–N1", "group": "NH₂", "length_ang": 1.741, "bond_order": 0.76, "charge": -1.0, "hydrogen_bonds_accepted": 1, "angle_from_the_leaving_atom": 91}, {"atoms": "Si2–O3", "group": "O(Si)", "length_ang": 1.679, "bond_order": 0.66, "charge": -1.01, "hydrogen_bonds_accepted": 0, "angle_from_the_leaving_atom": 91}, {"atoms": "Si2–O5", "group": "O(Si)", "length_ang": 1.692, "bond_order": 0.64, "charge": -1.0, "hydrogen_bonds_accepted": 1, "angle_from_the_leaving_atom": 92}, {"atoms": "Si2–F9", "group": "F", "length_ang": 1.776, "bond_order": 0.43, "charge": -0.64, "hydrogen_bonds_accepted": 0, "angle_from_the_leaving_atom": 179}]}, {"point": "saddle 2", "what": "Between the two ends of its descents, Si2–O7 breaks.", "unstable_mode_per_cm": "85i", "that_mode_mostly_changes": ["Si2–O7"], "free_energy_at_25_C_kJ_per_mol": {"ωB97M-V": 71.8, "PBE0-D3(BJ)": 75.9, "r²SCAN-D4": 64.3, "LC-ωPBE-D3(BJ)": 82.3, "ωB97M-V in C-PCM": 73.9}, "energy_without_thermal_terms_by_ωB97M-V_kJ_per_mol": -6.6, "centre": "Si2", "centre's_charge": 1.91, "centre's_neighbours": [{"atoms": "Si2–O7", "group": "O(Si), which leaves", "length_ang": 2.533, "bond_order": 0.14, "charge": -1.04, "hydrogen_bonds_accepted": 2}, {"atoms": "Si2–N1", "group": "NH₂", "length_ang": 1.704, "bond_order": 0.82, "charge": -1.01, "hydrogen_bonds_accepted": 1, "angle_from_the_leaving_atom": 79}, {"atoms": "Si2–O3", "group": "O(Si)", "length_ang": 1.618, "bond_order": 0.73, "charge": -1.01, "hydrogen_bonds_accepted": 0, "angle_from_the_leaving_atom": 80}, {"atoms": "Si2–O5", "group": "O(Si)", "length_ang": 1.631, "bond_order": 0.72, "charge": -1.01, "hydrogen_bonds_accepted": 0, "angle_from_the_leaving_atom": 82}, {"atoms": "Si2–F9", "group": "F", "length_ang": 1.649, "bond_order": 0.57, "charge": -0.61, "hydrogen_bonds_accepted": 0, "angle_from_the_leaving_atom": 176}]}, {"point": "the products' complex", "molecules": "Si₃H₁₀NO₃F + SiH₃O⁻ + 2 H₂O", "free_energy_at_25_C_kJ_per_mol": {"ωB97M-V": 7.6, "PBE0-D3(BJ)": 10.3, "r²SCAN-D4": -5.2, "LC-ωPBE-D3(BJ)": 16.0, "ωB97M-V in C-PCM": 9.9}, "energy_without_thermal_terms_by_ωB97M-V_kJ_per_mol": -73.2, "centre": "Si2", "centre's_charge": 1.89, "centre's_neighbours": [{"atoms": "Si2–O7", "group": "O(Si), which leaves", "length_ang": 3.78, "bond_order": 0, "charge": -1.04, "hydrogen_bonds_accepted": 3}, {"atoms": "Si2–N1", "group": "NH₃", "length_ang": 1.962, "bond_order": 0.42, "charge": -0.76, "hydrogen_bonds_accepted": 0}, {"atoms": "Si2–O3", "group": "O(Si)", "length_ang": 1.665, "bond_order": 0.67, "charge": -1.02, "hydrogen_bonds_accepted": 0}, {"atoms": "Si2–O5", "group": "O(Si)", "length_ang": 1.664, "bond_order": 0.67, "charge": -1.03, "hydrogen_bonds_accepted": 0}, {"atoms": "Si2–F9", "group": "F", "length_ang": 1.735, "bond_order": 0.47, "charge": -0.61, "hydrogen_bonds_accepted": 1}, {"atoms": "Si2–O12", "group": "OH", "length_ang": 1.639, "bond_order": 0.78, "charge": -0.95, "hydrogen_bonds_accepted": 0}], "imaginary_modes_counted_as_real_per_cm": ["20i"]}], "barrier": {"at_25_C_kJ_per_mol": {"ωB97M-V": 71.8, "PBE0-D3(BJ)": 75.9, "r²SCAN-D4": 64.3, "LC-ωPBE-D3(BJ)": 82.3, "ωB97M-V in C-PCM": 73.9}, "range_over_the_methods_kJ_per_mol": 18.0, "that_range_as_percent_of_ωB97M-V's_barrier": 25, "by_ωB97M-V_it_runs": "from the separate reactants to saddle 2", "its_parts_by_ωB97M-V_kJ_per_mol": {"energy_in_a_vacuum": -85.3, "the_continuum": 78.7, "zero_point_energy": 13.1, "thermal_enthalpy": -5.5, "minus_T_times_entropy": 70.8}, "the_same_rise_by_the_structures'_B3LYP-D4_kJ_per_mol": 83.1}, "rates": [{"celsius": 25, "barrier_by_ωB97M-V_kJ_per_mol": 71.8, "log10_of_the_rate_per_second_with_1_mol_per_L_of_etchant": {"ωB97M-V": 0.2, "PBE0-D3(BJ)": -0.5, "r²SCAN-D4": 1.5, "LC-ωPBE-D3(BJ)": -1.6, "ωB97M-V in C-PCM": -0.2}, "log10_of_the_dilute_rate_constant_from_the_separate_reactants_by_ωB97M-V_L_per_mol_s": 0.2}, {"celsius": 80, "barrier_by_ωB97M-V_kJ_per_mol": 84.0, "log10_of_the_rate_per_second_with_1_mol_per_L_of_etchant": {"ωB97M-V": 0.4, "PBE0-D3(BJ)": -0.2, "r²SCAN-D4": 1.5, "LC-ωPBE-D3(BJ)": -1.1, "ωB97M-V in C-PCM": 0.1}}], "no_reactants'_complex": "By ωB97M-V at 25 °C, the lowest that was found lies above both the separate reactants and a saddle or held point that leads on from it, so it's left out, and the path starts from the separate reactants.", "another_path": {"mechanism": "associative: the centre takes a new group, and the bond breaks afterwards", "points": [{"point": "saddle 3", "what": "Between the two ends of its descents, Si2–O10 forms and H24 moves from O10 to F9.", "unstable_mode_per_cm": "128i", "that_mode_mostly_changes": ["Si2–O10"], "free_energy_at_25_C_kJ_per_mol": {"ωB97M-V": 84.4, "PBE0-D3(BJ)": 86.6, "r²SCAN-D4": 79.3, "LC-ωPBE-D3(BJ)": 88.8, "ωB97M-V in C-PCM": 80.0}, "energy_without_thermal_terms_by_ωB97M-V_kJ_per_mol": 5.4, "centre": "Si2", "centre's_charge": 1.84, "centre's_neighbours": [{"atoms": "Si2–O7", "group": "O(Si), which leaves", "length_ang": 1.647, "bond_order": 0.69, "charge": -1.01, "hydrogen_bonds_accepted": 0}, {"atoms": "Si2–N1", "group": "NH₂", "length_ang": 1.722, "bond_order": 0.78, "charge": -1.0, "hydrogen_bonds_accepted": 1, "angle_from_the_leaving_atom": 118}, {"atoms": "Si2–O3", "group": "O(Si)", "length_ang": 1.64, "bond_order": 0.7, "charge": -1.0, "hydrogen_bonds_accepted": 0, "angle_from_the_leaving_atom": 114}, {"atoms": "Si2–O5", "group": "O(Si)", "length_ang": 1.69, "bond_order": 0.62, "charge": -1.03, "hydrogen_bonds_accepted": 0, "angle_from_the_leaving_atom": 99}, {"atoms": "Si2–O10", "group": "OH₂", "length_ang": 2.276, "bond_order": 0.22, "charge": -0.75, "hydrogen_bonds_accepted": 1, "angle_from_the_leaving_atom": 79}], "other_changing_bonds": [{"atoms": "F9–H24", "length_ang": 1.313, "bond_order": 0.27}, {"atoms": "O10–H24", "length_ang": 1.081, "bond_order": 0.57}]}, {"point": "intermediate 2", "what": "an adduct", "molecules": "Si₄H₁₂NO₄⁻ + HF + 2 H₂O", "free_energy_at_25_C_kJ_per_mol": {"ωB97M-V": 64.3, "PBE0-D3(BJ)": 62.5, "r²SCAN-D4": 54.7, "LC-ωPBE-D3(BJ)": 68.7, "ωB97M-V in C-PCM": 53.4}, "energy_without_thermal_terms_by_ωB97M-V_kJ_per_mol": -19.8, "centre": "Si2", "centre's_charge": 1.81, "centre's_neighbours": [{"atoms": "Si2–O7", "group": "O(Si), which leaves", "length_ang": 1.689, "bond_order": 0.63, "charge": -1.01, "hydrogen_bonds_accepted": 0}, {"atoms": "Si2–N1", "group": "NH₂", "length_ang": 1.753, "bond_order": 0.72, "charge": -1.0, "hydrogen_bonds_accepted": 1, "angle_from_the_leaving_atom": 121}, {"atoms": "Si2–O3", "group": "O(Si)", "length_ang": 1.813, "bond_order": 0.49, "charge": -1.01, "hydrogen_bonds_accepted": 1, "angle_from_the_leaving_atom": 89}, {"atoms": "Si2–O5", "group": "O(Si)", "length_ang": 1.764, "bond_order": 0.53, "charge": -1.03, "hydrogen_bonds_accepted": 0, "angle_from_the_leaving_atom": 91}, {"atoms": "Si2–O12", "group": "OH", "length_ang": 1.692, "bond_order": 0.68, "charge": -0.91, "hydrogen_bonds_accepted": 0, "angle_from_the_leaving_atom": 118}], "imaginary_modes_counted_as_real_per_cm": ["6i"]}, {"point": "saddle 4", "what": "Between the two ends of its descents, H13 moves from O10 to N1 and H25 moves from F9 to O10.", "unstable_mode_per_cm": "754i", "that_mode_mostly_changes": ["N1–H13", "O10–H13", "F9–H25", "O10–H25"], "free_energy_at_25_C_kJ_per_mol": {"ωB97M-V": 64.6, "PBE0-D3(BJ)": 57.1, "r²SCAN-D4": 45.8, "LC-ωPBE-D3(BJ)": 64.2, "ωB97M-V in C-PCM": 61.1}, "energy_without_thermal_terms_by_ωB97M-V_kJ_per_mol": -11.7, "centre": "Si2", "centre's_charge": 1.83, "centre's_neighbours": [{"atoms": "Si2–O7", "group": "O(Si), which leaves", "length_ang": 1.685, "bond_order": 0.65, "charge": -1.0, "hydrogen_bonds_accepted": 0}, {"atoms": "Si2–N1", "group": "NH₂", "length_ang": 1.79, "bond_order": 0.64, "charge": -0.93, "hydrogen_bonds_accepted": 1, "angle_from_the_leaving_atom": 120}, {"atoms": "Si2–O3", "group": "O(Si)", "length_ang": 1.786, "bond_order": 0.52, "charge": -1.02, "hydrogen_bonds_accepted": 1, "angle_from_the_leaving_atom": 90}, {"atoms": "Si2–O5", "group": "O(Si)", "length_ang": 1.761, "bond_order": 0.53, "charge": -1.03, "hydrogen_bonds_accepted": 0, "angle_from_the_leaving_atom": 91}, {"atoms": "Si2–O12", "group": "OH", "length_ang": 1.686, "bond_order": 0.7, "charge": -0.9, "hydrogen_bonds_accepted": 0, "angle_from_the_leaving_atom": 121}], "other_changing_bonds": [{"atoms": "N1–H13", "length_ang": 1.405, "bond_order": 0.34}, {"atoms": "F9–H25", "length_ang": 1.178, "bond_order": 0.37}, {"atoms": "O10–H13", "length_ang": 1.135, "bond_order": 0.51}, {"atoms": "O10–H25", "length_ang": 1.171, "bond_order": 0.46}]}, {"point": "intermediate 3", "what": "an adduct", "molecules": "Si₄H₁₃NO₄ + F⁻ + 2 H₂O", "free_energy_at_25_C_kJ_per_mol": {"ωB97M-V": 2.3, "PBE0-D3(BJ)": 5.7, "r²SCAN-D4": -5.1, "LC-ωPBE-D3(BJ)": 7.0, "ωB97M-V in C-PCM": -2.1}, "energy_without_thermal_terms_by_ωB97M-V_kJ_per_mol": -88.0, "centre": "Si2", "centre's_charge": 1.84, "centre's_neighbours": [{"atoms": "Si2–O7", "group": "O(Si), which leaves", "length_ang": 1.747, "bond_order": 0.55, "charge": -1.02, "hydrogen_bonds_accepted": 0}, {"atoms": "Si2–N1", "group": "NH₃", "length_ang": 1.979, "bond_order": 0.43, "charge": -0.76, "hydrogen_bonds_accepted": 0, "angle_from_the_leaving_atom": 176}, {"atoms": "Si2–O3", "group": "O(Si)", "length_ang": 1.677, "bond_order": 0.66, "charge": -1.03, "hydrogen_bonds_accepted": 0, "angle_from_the_leaving_atom": 92}, {"atoms": "Si2–O5", "group": "O(Si)", "length_ang": 1.677, "bond_order": 0.66, "charge": -1.03, "hydrogen_bonds_accepted": 0, "angle_from_the_leaving_atom": 92}, {"atoms": "Si2–O10", "group": "OH", "length_ang": 1.653, "bond_order": 0.75, "charge": -0.93, "hydrogen_bonds_accepted": 0, "angle_from_the_leaving_atom": 93}]}, {"point": "saddle 5", "what": "Between the two ends of its descents, Si2–F9 forms.", "unstable_mode_per_cm": "97i", "that_mode_mostly_changes": ["Si2–F9"], "free_energy_at_25_C_kJ_per_mol": {"ωB97M-V": 41.6, "PBE0-D3(BJ)": 53.1, "r²SCAN-D4": 36.0, "LC-ωPBE-D3(BJ)": 49.7, "ωB97M-V in C-PCM": 45.0}, "energy_without_thermal_terms_by_ωB97M-V_kJ_per_mol": -51.1, "centre": "Si2", "centre's_charge": 1.82, "centre's_neighbours": [{"atoms": "Si2–O7", "group": "O(Si), which leaves", "length_ang": 1.69, "bond_order": 0.62, "charge": -1.03, "hydrogen_bonds_accepted": 0}, {"atoms": "Si2–N1", "group": "NH₃", "length_ang": 1.97, "bond_order": 0.43, "charge": -0.75, "hydrogen_bonds_accepted": 0, "angle_from_the_leaving_atom": 92}, {"atoms": "Si2–O3", "group": "O(Si)", "length_ang": 1.697, "bond_order": 0.62, "charge": -1.01, "hydrogen_bonds_accepted": 0, "angle_from_the_leaving_atom": 100}, {"atoms": "Si2–O5", "group": "O(Si)", "length_ang": 1.732, "bond_order": 0.59, "charge": -1.01, "hydrogen_bonds_accepted": 1, "angle_from_the_leaving_atom": 100}, {"atoms": "Si2–F9", "group": "F", "length_ang": 2.484, "bond_order": 0.13, "charge": -0.66, "hydrogen_bonds_accepted": 2, "angle_from_the_leaving_atom": 173}, {"atoms": "Si2–O10", "group": "OH", "length_ang": 1.699, "bond_order": 0.67, "charge": -0.93, "hydrogen_bonds_accepted": 0, "angle_from_the_leaving_atom": 103}]}, {"point": "intermediate 4", "what": "an adduct", "molecules": "Si₄H₁₃NO₄F⁻ + 2 H₂O", "free_energy_at_25_C_kJ_per_mol": {"ωB97M-V": -0.5, "PBE0-D3(BJ)": 12.2, "r²SCAN-D4": -4.9, "LC-ωPBE-D3(BJ)": 8.4, "ωB97M-V in C-PCM": 0.3}, "energy_without_thermal_terms_by_ωB97M-V_kJ_per_mol": -98.6, "centre": "Si2", "centre's_charge": 1.82, "centre's_neighbours": [{"atoms": "Si2–O7", "group": "O(Si), which leaves", "length_ang": 1.76, "bond_order": 0.54, "charge": -1.04, "hydrogen_bonds_accepted": 0}, {"atoms": "Si2–N1", "group": "NH₃", "length_ang": 1.995, "bond_order": 0.41, "charge": -0.75, "hydrogen_bonds_accepted": 0, "angle_from_the_leaving_atom": 89}, {"atoms": "Si2–O3", "group": "O(Si)", "length_ang": 1.764, "bond_order": 0.54, "charge": -1.03, "hydrogen_bonds_accepted": 0, "angle_from_the_leaving_atom": 92}, {"atoms": "Si2–O5", "group": "O(Si)", "length_ang": 1.746, "bond_order": 0.56, "charge": -1.02, "hydrogen_bonds_accepted": 0, "angle_from_the_leaving_atom": 95}, {"atoms": "Si2–F9", "group": "F", "length_ang": 1.74, "bond_order": 0.46, "charge": -0.62, "hydrogen_bonds_accepted": 1, "angle_from_the_leaving_atom": 174}, {"atoms": "Si2–O12", "group": "OH", "length_ang": 1.771, "bond_order": 0.55, "charge": -0.89, "hydrogen_bonds_accepted": 1, "angle_from_the_leaving_atom": 90}]}, {"point": "saddle 6", "what": "Between the two ends of its descents, Si2–O7 breaks.", "unstable_mode_per_cm": "78i", "that_mode_mostly_changes": ["Si2–O7"], "free_energy_at_25_C_kJ_per_mol": {"ωB97M-V": 53.0, "PBE0-D3(BJ)": 59.7, "r²SCAN-D4": 41.4, "LC-ωPBE-D3(BJ)": 63.5, "ωB97M-V in C-PCM": 55.4}, "energy_without_thermal_terms_by_ωB97M-V_kJ_per_mol": -35.0, "centre": "Si2", "centre's_charge": 1.87, "centre's_neighbours": [{"atoms": "Si2–O7", "group": "O(Si), which leaves", "length_ang": 2.794, "bond_order": 0.09, "charge": -1.04, "hydrogen_bonds_accepted": 2}, {"atoms": "Si2–N1", "group": "NH₃", "length_ang": 1.93, "bond_order": 0.47, "charge": -0.76, "hydrogen_bonds_accepted": 0, "angle_from_the_leaving_atom": 84}, {"atoms": "Si2–O3", "group": "O(Si)", "length_ang": 1.675, "bond_order": 0.64, "charge": -1.03, "hydrogen_bonds_accepted": 0, "angle_from_the_leaving_atom": 174}, {"atoms": "Si2–O5", "group": "O(Si)", "length_ang": 1.707, "bond_order": 0.62, "charge": -1.01, "hydrogen_bonds_accepted": 0, "angle_from_the_leaving_atom": 82}, {"atoms": "Si2–F9", "group": "F", "length_ang": 1.684, "bond_order": 0.53, "charge": -0.6, "hydrogen_bonds_accepted": 0, "angle_from_the_leaving_atom": 75}, {"atoms": "Si2–O12", "group": "OH", "length_ang": 1.691, "bond_order": 0.67, "charge": -0.93, "hydrogen_bonds_accepted": 0, "angle_from_the_leaving_atom": 79}]}, "the products' complex"], "barrier_at_25_C_kJ_per_mol": {"ωB97M-V": 84.4, "PBE0-D3(BJ)": 86.6, "r²SCAN-D4": 79.3, "LC-ωPBE-D3(BJ)": 88.8, "ωB97M-V in C-PCM": 80.0}}, "net_reaction": {"about": "That bond's reaction with the neutral reagent, between separate molecules in the continuum with no explicit water, each at 1 mol/L but for water, which is pure. Against eight measured equilibria, ωB97M-V's net reactions are 28 kJ/mol (109%) too favourable for the four in which HF replaces a borate's OH, and 6 (47%) off on average for the rest. Against the NBS tables (Wagman et al., J. Phys. Chem. Ref. Data 11, Suppl. 2, 1982), ωB97M-V in SMD hydrates a lone HF 14 kJ/mol (43%) too weakly, and a water 4 kJ/mol (16%) too strongly, which by itself makes the side with HF too high.", "smiles": "F + N[Si](O[SiH3])(O[SiH3])O[SiH3] >> N[Si](F)(O[SiH3])O[SiH3] + O[SiH3]", "free_energy_at_25_C_kJ_per_mol": {"ωB97M-V": -33.0, "PBE0-D3(BJ)": -30.6, "r²SCAN-D4": -36.1, "LC-ωPBE-D3(BJ)": -28.5, "CCSD(T)": -32.5, "ωB97M-V in C-PCM": -30.9}, "energy_without_thermal_terms_by_ωB97M-V_kJ_per_mol": -24.6}, "other_saddles_or_held_points": {"about": "These are the structures' own B3LYP-D4 energies, with no thermal terms, above the separate reactants. None is on the paths above.", "list": [{"between": ["intermediate 1", "an adduct"], "is_a_saddle": true, "energy_kJ_per_mol": -10.8, "changing_bonds_ang": ["N–H 1.31", "O–H 1.21"]}, {"between": ["the reactants' complex", "an adduct"], "is_a_saddle": true, "energy_kJ_per_mol": -8.2, "changing_bonds_ang": ["Si–O 2.25"]}, {"between": ["intermediate 4", "an adduct"], "is_a_saddle": true, "energy_kJ_per_mol": 1.8, "changing_bonds_ang": ["Si–O 2.73"]}]}, "starts_in_the_search": 9167, "series": ["Si(OSiH₃)₂R–OSiH₃, in which what changes is the group R on the centre", "Si(OSiH₃)₂(NH₂)–OSiH₃ with each etchant"], "structures_ang": {"the separate cluster": ["N -1.859 1.990 -0.010", "Si -0.806 0.667 -0.055", "O -1.361 -0.461 0.980", "Si -1.011 -1.556 2.158", "O -0.791 0.082 -1.576", "Si 0.101 -0.575 -2.793", "O 0.738 1.011 0.362", "Si 2.289 0.527 0.618", "H -1.778 2.722 -0.713", "H -2.137 2.381 0.888", "H 0.381 -1.358 2.633", "H -1.159 -2.925 1.611", "H -1.956 -1.360 3.281", "H -0.279 0.084 -4.063", "H 1.546 -0.365 -2.529", "H -0.181 -2.028 -2.878", "H 2.664 0.830 2.019", "H 2.416 -0.931 0.375", "H 3.183 1.264 -0.306"], "saddle 1": ["N -0.006 0.602 -1.825", "Si 0.173 -0.667 -0.673", "O -1.131 -1.064 0.248", "Si -1.761 -0.619 1.701", "O 0.148 -1.962 -1.742", "Si 0.990 -3.358 -1.877", "O 1.622 -0.954 0.057", "Si 2.631 -0.185 1.104", "F 0.190 1.079 0.699", "O -1.532 3.049 0.044", "O -2.723 1.330 -1.929", "O 0.442 2.419 2.969", "H 0.318 1.528 -1.559", "H 0.303 0.374 -2.770", "H -2.452 0.688 1.655", "H -2.779 -1.654 2.022", "H -0.749 -0.633 2.782", "H 0.356 -4.174 -2.941", "H 0.973 -4.131 -0.608", "H 2.406 -3.107 -2.254", "H 2.083 -0.121 2.478", "H 3.864 -1.015 1.147", "H 3.010 1.168 0.636", "H -0.889 2.350 0.308", "H -2.074 2.603 -0.637", "H -1.780 1.011 -1.973", "H -2.895 1.723 -2.797", "H 0.367 1.884 2.141", "H 0.895 1.836 3.594"], "intermediate 1": ["N -0.243 -1.925 0.636", "Si -0.435 -0.194 0.632", "O -0.548 0.779 1.995", "Si -1.799 1.364 2.881", "O -0.666 0.613 -0.837", "Si -2.058 0.896 -1.678", "O 1.302 0.037 0.557", "Si 2.218 1.217 1.221", "F -2.190 -0.452 0.703", "O 2.537 -1.310 -1.517", "O 1.565 1.227 -2.443", "O 0.105 -2.649 -2.058", "H 0.640 -2.295 0.980", "H -1.021 -2.486 0.975", "H -2.740 2.163 2.057", "H -2.551 0.285 3.568", "H -1.213 2.253 3.916", "H -1.648 1.630 -2.902", "H -2.731 -0.357 -2.097", "H -3.009 1.749 -0.927", "H 2.378 1.059 2.691", "H 1.688 2.579 0.952", "H 3.571 1.122 0.611", "H 2.152 -0.885 -0.714", "H 1.796 -1.864 -1.845", "H 2.070 0.399 -2.313", "H 0.802 1.095 -1.841", "H 0.119 -3.617 -2.101", "H -0.090 -2.435 -1.102"], "saddle 2": ["N -0.042 1.030 -2.066", "Si 0.345 -0.495 -1.411", "O 1.415 -0.593 -0.201", "Si 2.797 -0.268 0.611", "O -0.799 -1.652 -1.303", "Si -1.190 -3.074 -0.574", "O -1.023 0.527 0.460", "Si -2.627 0.404 0.390", "F 1.242 -1.064 -2.672", "O 0.175 2.679 1.341", "O -0.084 -0.686 2.647", "O 1.818 2.934 -0.905", "H -0.811 1.553 -1.659", "H -0.035 1.108 -3.082", "H 3.168 -1.474 1.391", "H 3.888 0.047 -0.345", "H 2.613 0.873 1.534", "H -0.995 -2.986 0.892", "H -2.607 -3.373 -0.881", "H -0.330 -4.160 -1.109", "H -3.313 1.330 1.347", "H -3.178 0.729 -0.963", "H -3.129 -0.966 0.720", "H 0.685 2.375 2.107", "H -0.301 1.851 1.006", "H 0.099 -1.605 2.405", "H -0.407 -0.264 1.798", "H 1.330 2.937 -0.050", "H 1.297 2.285 -1.429"], "the products' complex": ["N -1.019 -1.200 2.682", "Si -0.912 -0.265 0.961", "O -2.355 -0.997 0.573", "Si -3.409 -0.868 -0.686", "O -0.968 1.162 1.816", "Si -0.960 2.752 1.387", "O 2.268 -0.312 -1.083", "Si 3.025 1.077 -0.773", "F -0.889 0.589 -0.550", "O 3.531 -2.591 -1.493", "O 0.341 -0.360 -2.918", "O 0.517 -1.029 0.710", "H -1.017 -2.218 2.565", "H -0.227 -0.970 3.290", "H -2.783 -1.280 -1.966", "H -3.924 0.518 -0.817", "H -4.544 -1.776 -0.394", "H -2.152 3.099 0.575", "H -0.995 3.536 2.645", "H 0.267 3.108 0.634", "H 2.516 2.212 -1.606", "H 2.871 1.509 0.652", "H 4.497 1.000 -1.029", "H -1.871 -0.961 3.197", "H 3.238 -2.888 -2.367", "H 1.127 -0.353 -2.301", "H -0.367 -0.055 -2.325", "H 3.060 -1.715 -1.350", "H 1.136 -0.727 -0.030"], "saddle 3": ["N 1.041 -1.359 -0.616", "Si 0.390 -0.001 0.219", "O 1.225 1.402 0.364", "Si 2.027 2.631 -0.362", "O 0.612 -0.590 1.787", "Si 1.294 0.017 3.145", "O -1.246 0.191 0.244", "Si -2.429 -0.246 1.299", "F -1.428 2.585 -2.222", "O -0.017 0.675 -1.916", "O -1.805 -1.265 -2.862", "O -1.038 -3.245 -0.965", "H 1.304 -1.276 -1.594", "H 1.753 -1.878 -0.102", "H 1.104 3.749 -0.668", "H 2.678 2.174 -1.615", "H 3.069 3.108 0.579", "H 0.673 1.306 3.543", "H 1.085 -0.967 4.236", "H 2.754 0.232 2.972", "H -2.447 -1.718 1.494", "H -3.720 0.182 0.711", "H -2.251 0.416 2.615", "H -0.638 1.551 -2.045", "H 0.734 0.769 -2.521", "H -1.173 -0.579 -2.548", "H -1.660 -2.010 -2.241", "H -1.592 -3.243 -0.169", "H -0.298 -2.611 -0.762"], "intermediate 2": ["N -0.065 -0.325 1.519", "Si 0.447 0.250 -0.055", "O -0.393 -1.159 -0.827", "Si 0.261 -2.387 -1.682", "O 1.256 1.634 0.682", "Si 1.035 3.240 0.672", "O 1.896 -0.273 -0.750", "Si 3.413 0.345 -0.654", "F -3.707 -3.390 0.436", "O -2.693 0.510 1.834", "O -3.006 -1.195 -0.287", "O -0.535 1.303 -0.944", "H -1.715 0.290 1.767", "H -0.246 -1.322 1.616", "H 1.266 -3.168 -0.914", "H 0.881 -1.952 -2.961", "H -0.852 -3.316 -2.026", "H 1.217 3.849 -0.675", "H 2.044 3.858 1.575", "H -0.313 3.639 1.168", "H 3.945 0.348 0.732", "H 3.516 1.714 -1.218", "H 4.278 -0.547 -1.471", "H 0.460 0.017 2.322", "H -3.402 -2.461 0.142", "H -2.036 -1.218 -0.528", "H -3.043 -0.557 0.470", "H -2.759 1.442 1.578", "H -1.152 0.832 -1.521"], "saddle 4": ["N -0.250 1.193 -0.983", "Si 0.383 -0.190 -0.039", "O -0.596 -1.310 -1.028", "Si -0.088 -2.463 -2.069", "O 1.346 0.930 0.920", "Si 1.319 1.504 2.437", "O 1.779 -0.990 -0.539", "Si 3.356 -0.730 -0.156", "F -3.898 0.971 0.698", "O -2.070 2.395 0.317", "O -3.351 -1.232 -0.765", "O -0.452 -0.663 1.347", "H -1.262 1.841 -0.257", "H 0.435 1.939 -1.114", "H -1.304 -3.051 -2.694", "H 0.648 -3.573 -1.409", "H 0.759 -1.925 -3.167", "H 1.542 0.451 3.465", "H 0.034 2.188 2.759", "H 2.410 2.506 2.580", "H 3.629 -0.877 1.295", "H 3.846 0.592 -0.618", "H 4.130 -1.778 -0.873", "H -0.640 0.947 -1.894", "H -2.979 1.688 0.525", "H -2.370 -1.232 -0.856", "H -3.554 -0.437 -0.223", "H -1.685 2.647 1.172", "H -1.120 -1.340 1.168"], "intermediate 3": ["N 1.578 -1.002 -0.351", "Si 0.148 0.318 0.007", "O 1.046 0.734 1.361", "Si 0.805 1.925 2.472", "O 0.589 1.006 -1.458", "Si 0.053 2.381 -2.190", "O -1.037 1.563 0.320", "Si -2.644 1.581 0.574", "F -0.534 -3.407 -0.245", "O -0.987 -0.883 0.074", "O 0.675 -2.995 -2.499", "O 1.314 -3.374 1.570", "H 1.678 -1.692 0.406", "H 1.419 -1.536 -1.217", "H 1.916 1.809 3.451", "H 0.861 3.278 1.866", "H -0.474 1.768 3.206", "H 0.797 2.484 -3.472", "H 0.344 3.593 -1.387", "H -1.396 2.332 -2.501", "H -3.412 1.042 -0.580", "H -3.059 2.995 0.775", "H -3.039 0.815 1.787", "H -0.768 -1.847 -0.056", "H 2.479 -0.529 -0.450", "H 0.162 -3.213 -1.670", "H 0.026 -2.600 -3.099", "H 0.892 -3.094 2.396", "H 0.567 -3.454 0.913"], "saddle 5": ["N -1.311 1.443 -1.078", "Si -0.420 0.461 0.378", "O 0.902 0.307 -0.674", "Si 1.522 -0.858 -1.637", "O 0.204 -0.689 1.514", "Si 1.607 -0.885 2.316", "O 0.008 1.893 1.167", "Si 1.264 2.929 1.043", "F -0.975 -1.504 -1.038", "O -2.011 0.178 0.904", "O -1.229 -3.163 0.926", "O -2.418 -0.713 -2.977", "H -1.731 0.812 -1.775", "H -0.656 2.047 -1.581", "H 0.850 -0.969 -2.955", "H 1.645 -2.192 -1.002", "H 2.917 -0.409 -1.929", "H 2.793 -0.850 1.420", "H 1.796 0.163 3.355", "H 1.573 -2.208 2.992", "H 1.331 3.545 -0.310", "H 1.069 4.009 2.043", "H 2.564 2.264 1.315", "H -2.036 -0.482 1.610", "H -2.065 2.036 -0.723", "H -0.779 -2.579 1.560", "H -1.185 -2.600 0.105", "H -3.344 -0.872 -2.743", "H -1.886 -1.114 -2.226"], "intermediate 4": ["N -0.487 0.207 2.591", "Si -0.007 0.043 0.661", "O -0.448 1.746 0.540", "Si -0.049 2.827 -0.606", "O 0.506 -0.019 -1.006", "Si -0.129 -0.750 -2.307", "O -1.659 -0.470 0.335", "Si -3.021 0.402 0.160", "F 1.599 0.493 1.157", "O 2.448 -2.845 -0.249", "O 3.798 -0.389 -0.208", "O 0.444 -1.633 1.013", "H 0.346 0.155 3.182", "H -0.949 1.095 2.798", "H 1.421 2.956 -0.807", "H -0.662 2.561 -1.934", "H -0.550 4.159 -0.160", "H -0.353 -2.208 -2.099", "H 0.826 -0.599 -3.438", "H -1.425 -0.163 -2.744", "H -3.372 1.162 1.392", "H -4.135 -0.552 -0.102", "H -2.994 1.363 -0.972", "H -1.115 -0.542 2.892", "H 1.667 -2.393 0.189", "H 3.460 -1.304 -0.327", "H 3.047 0.045 0.248", "H 2.121 -3.138 -1.112", "H -0.327 -2.208 0.915"], "saddle 6": ["N -1.056 -1.755 1.065", "Si -0.910 -0.167 -0.024", "O -2.451 -0.354 -0.655", "Si -3.583 0.661 -1.258", "O -0.372 1.221 -0.859", "Si 0.343 1.456 -2.311", "O 1.708 -0.122 0.951", "Si 2.277 1.364 1.162", "F -0.042 -1.166 -1.066", "O 2.754 -1.789 -0.778", "O 1.335 -1.872 2.792", "O -1.112 0.674 1.429", "H -1.197 -2.597 0.501", "H -0.221 -1.912 1.656", "H -4.858 -0.089 -1.369", "H -3.206 1.160 -2.605", "H -3.789 1.832 -0.367", "H 1.711 0.889 -2.381", "H -0.457 0.866 -3.417", "H 0.433 2.922 -2.533", "H 1.270 2.324 1.718", "H 3.433 1.411 2.117", "H 2.777 1.994 -0.101", "H -1.853 -1.681 1.703", "H 2.381 -1.126 -0.116", "H 1.944 -2.601 2.606", "H 1.557 -1.156 2.102", "H 1.986 -1.972 -1.339", "H -0.801 1.587 1.378"]}, "run_times": ["search by a learned potential (OrbMol-v2) plus a model of solvation (29 atoms): 1,012 s on 32 vCPUs (Intel Xeon).", "convergence of saddles, with the descents to their ends, by B3LYP-D4 in C-PCM water, in PySCF, 13 runs (29 atoms): 91 to 1,289 s each on 16 vCPUs (AMD EPYC, Intel Xeon).", "relaxation of the lowest candidates by B3LYP-D4 in C-PCM water, in PySCF, 6 runs (29 atoms): 438 to 792 s each on 16 vCPUs (AMD EPYC, Intel Xeon).", "vibrations by B3LYP-D4 in C-PCM water, in PySCF, 12 runs (29 atoms): 580 to 990 s each on 32 vCPUs (AMD EPYC, Intel Xeon).", "def2-TZVPD single points in PySCF, in four functionals in SMD water, and in ωB97M-V also in C-PCM and a vacuum, 14 runs (29 atoms): 394 to 803 s each on 8 vCPUs (AMD EPYC, Intel Xeon).", "search by a learned potential (OrbMol-v2) plus a model of solvation, 3 runs (10 to 19 atoms): 150 to 170 s each on 16 vCPUs (AMD EPYC, Intel Xeon).", "relaxation of the lowest candidates by B3LYP-D4 in C-PCM water, in PySCF (19 atoms): 210 s on 8 vCPUs (AMD EPYC).", "vibrations by B3LYP-D4 in C-PCM water, in PySCF, 2 runs (15 to 19 atoms): 123 to 356 s each on 16 vCPUs (AMD EPYC).", "relaxation of the lowest candidates by B3LYP-D4 in C-PCM water, in PySCF, 4 runs (2 to 15 atoms): 12 to 225 s each on 4 vCPUs (AMD EPYC, Intel Xeon).", "vibrations by B3LYP-D4 in C-PCM water, in PySCF, 3 runs (2 to 10 atoms): 7 to 75 s each on 4 vCPUs (AMD EPYC, Intel Xeon).", "search by a learned potential (OrbMol-v2) plus a model of solvation, 2 runs (2 to 6 atoms): 11 to 18 s each on 4 vCPUs (AMD EPYC).", "def2-TZVPD single points in PySCF, in four functionals in SMD water, and in ωB97M-V also in C-PCM and a vacuum, 5 runs (2 to 19 atoms): 11 to 318 s each on 4 vCPUs (AMD EPYC, Intel Xeon)."]}